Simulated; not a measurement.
{"formula": "GaAlO3", "space_group": "Pna2_1", "property": "point defect", "of": {"defect": "Mg on Al's site", "site": ["Al", "4a", 0.1888, 0.1576, 0.4093]}, "method": {"name": "HSE06 supercell at one k-point, with the atoms held where r²SCAN left them after a search in PBEsol, and corrected for its size", "program": "VASP 6.6.1, with our DFT code for the band gap and the permittivities, and pydefect 0.10.1 for the correction", "known_error": "Only two deep acceptors' levels were checked, which were 0.06 and 0.13 eV deeper than measured; it binds localised holes less deeply than our study in r²SCAN, by up to 2 eV in the widest gaps."}, "notes": ["Charges from +1 to −1 were calculated, in a supercell of 80 atoms whose images lie 9.8 Å apart. There, at one mean-value k-point, away from Γ, VASP relaxed eleven defect structures with PBEsol, and then, with r²SCAN, the best at each charge that the defect held. A relaxation stops, often at its first step in the second functional, once it is predicted to gain under 4 meV more in the first or 8 meV in the second, and that gain is counted. One that runs out of steps may have up to 50 meV left. The size correction (after Kumagai and Oba) uses a static permittivity of 13.6 to 15.5 by axis. Of two sites it is on the one that is lowest at a charge of −1, by 0.06 eV in PBEsol. Its other charges were started only there, and on another site its levels may differ.", "Only the nearest neighbours are listed, so longer bonds may be left out.", "The remaining notes are on the crystal's structure and ground state.", "The gap in r²SCAN is typically 20 to 30% too narrow, by our tests."], "caution": "Some of these results are doubtful; see the notes after them.", "values": {"host_band_gap_eV": 5.28, "stable_charges": [0, -1], "further_charges_may_be_stable": true, "transition_levels": [{"charges": "0/-1", "above_valence_band_eV": 1.15, "below_conduction_band_eV": 4.13}]}, "structure": {"cell": {"a": 4.94, "b": 8.513, "c": 9.063}, "sites": [["Ga", "4a", 0.1811, 0.1495, 0], ["Ga", "4a", 0.1848, 0.8421, 0.1862], ["Al", "4a", 0.1787, 0.4659, 0.2016], ["Al", "4a", 0.1888, 0.1576, 0.4093], ["O", "4a", 0.0175, 0.6793, 0.0592], ["O", "4a", 0.0301, 0.3359, 0.0597], ["O", "4a", 0.0372, 0.0126, 0.5605], ["O", "4a", 0.1491, 0.8308, 0.8223], ["O", "4a", 0.1511, 0.5073, 0.7909], ["O", "4a", 0.1685, 0.155, 0.7954]], "relaxed_in": "r²SCAN", "starting_structure": "a calculated one from the Materials Project"}, "ground_state": {"method": "r²SCAN", "program": "our DFT code", "energy_above_hull_meV_per_atom": 30, "magnetic_order": "none"}, "notes_on_the_results": {"notes": ["VASP then ran HSE06 on two of the defect's structures and on the perfect cell, with the atoms held. Those are the states that were stable in r²SCAN or might become so, and the hybrid hasn't tested any other charge. The valence-band top is the perfect cell's highest level, moved by r²SCAN's step from its k-point to the true top, and the gap of 5.3 eV is HSE06's by our DFT code.", "As the Fermi level rises through the gap, the defect's charge goes from 0 to −1. (0/−1) lies 1.15 eV above the valence-band top and 4.13 eV below the conduction-band bottom. No positive state was found to be stable in the gap (but no starting structure put a second hole into the first one's distortion).", "Counting from the valence-band top, the study from r²SCAN's energies, in the same gap, has (0/−1) at 1.87 eV. That study's energy at a charge of 0 isn't plain r²SCAN's, whose self-interaction tends to spread a carrier. The trapped hole's energy is taken from its orbital, as calculated in the same structure without that carrier.", "At a charge of −1, it has 6 O at 1.95 to 2.37 Å, where Al had 6 O at 1.85 to 2.19 Å. At a charge of 0, with one unpaired electron and 80% of the atoms' spin on one O, it has 6 O at 1.94 to 2.35 Å, where Al had 6 O at 1.85 to 2.19 Å.", "With self-interaction taken out, the study in r²SCAN traps a hole 1.87 eV from the valence-band top, at a charge of 0. Methods can differ by half an eV or more on such a carrier, even on one structure.", "HSE06 often makes so wide a gap too narrow, by a few tenths of an eV or, in the widest, by over 2 eV, so levels may lie further from one edge or both than is given, and one just inside the true gap may be missed.", "Another form of this crystal is 3 meV per atom lower, so this one may be unstable to a distortion that this supercell can't hold."]}, "run_times": {"this_property": ["Our DFT code, r²SCAN single point (40 atoms, 24 k-points): 20 s on 4 vCPUs (AMD EPYC).", "Our DFT code, HSE06 single point with band energies (40 atoms, 16 k-points, bands at 1 k-point): 2.2 min on 16 vCPUs (AMD EPYC).", "Our DFT code, r²SCAN single point with band energies (40 atoms, 54 k-points, bands at 4 k-points): 14 s on 16 vCPUs (AMD EPYC).", "Our DFT code, r²SCAN DFPT Γ-point phonons, permittivity and Born charges with their ground state (40 atoms, 24 k-points, further k-points of its own for the field's response): 2.5 min on 16 vCPUs (AMD EPYC).", "pydefect, finite-size charge corrections, 20 runs: 2 to 3 s each on 4 vCPUs, summing to 44 s.", "Its runs, timed or not, include those on the perfect crystal, and the semilocal search for the defect's structures."]}}